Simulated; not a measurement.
{"formula": "LiTl3Ga2I6", "space_group": "C2/m", "property": "relaxed structure and formation energy", "method": {"name": "r²SCAN+rVV10", "program": "our DFT code"}, "notes": ["A learned potential took the relaxation's first steps, and DFT finished it. No distortion of lower symmetry was looked for, except any that an order of spins or orbitals brings, so the crystal may be unstable against one.", "The values with spin–orbit coupling rest on a further run, with no atom moved. All the others leave it out. In our tests on six compounds, our DFT code and VASP differed by 0.01 eV per atom on average in the coupling's effect on the formation energy.", "The hull is built from a list of measured and predicted phases of these elements, in the same method. Most of those were relaxed by a learned potential and then loosely by DFT, which in a few left the potential's cell as it was.", "Without spin–orbit coupling, which lowers free atoms of Tl, Pb, Bi and Po, the cohesive energy is too high.", "A label such as Tl1 counts that element's sites, in the structure's order.", "The formation energy is relative to bcc Li, hcp Tl, α-Ga and solid I₂.", "Our list of phases has no other structure of this formula, so none was compared.", "Without spin–orbit coupling, the gap in r²SCAN+rVV10 of a halide of Tl or Pb is typically about 10% too narrow.", "With spin–orbit coupling a gap in r²SCAN+rVV10 is usually too narrow, so it needn't be nearer the real one than the gap without."], "values": {"formation_energy_eV_per_atom": -0.658, "energy_above_hull_meV_per_atom": 80, "cohesive_energy_eV_per_atom": 2.61, "band_gap_eV": 2.04, "gap_is_direct": false, "least_direct_gap_eV": 2.14, "density_g_per_cm3": 5.75, "volume_Å3_per_atom": 36.58, "magnetic_order": "none", "formation_energy_with_spin_orbit_eV_per_atom": -0.611, "band_gap_with_spin_orbit_eV": 1.85, "least_direct_gap_with_spin_orbit_eV": 1.95, "dimensions_of_bonding": 3, "is_polar": false, "nearest_neighbours_Å": {"Li–I": 3.03, "Ga–I": 3.24, "Tl–I": 3.42}, "neighbours": {"Li": "6 I (4 at 3.03 and 2 at 3.15 Å) [LiI₆ octahedron]", "Tl1": "6 I (4 at 3.44 and 2 at 3.50 Å) [TlI₆ octahedron, angles 78 to 102°]", "Tl2": "6 I (2 at 3.42, 2 at 3.44 and 2 at 3.53 Å) [TlI₆ octahedron, angles 80 to 99°]", "Ga": "6 I (2 at 3.24, 2 at 3.25 and 2 at 3.29 Å) [GaI₆ octahedron, angles 81 to 95°]", "I1": "1 Li at 3.15 Å, 2 Ga at 3.29 Å and 3 Tl (2 at 3.42 and 1 at 3.50 Å)", "I2": "1 Li at 3.03 Å, 2 Ga at 3.24 and 3.25 Å and 3 Tl (2 at 3.44 and 1 at 3.53 Å)"}, "lowest_mixture_of_other_formulas": [{"formula": "TlGaI3", "space_group": "P2_1/c", "share_of_atoms": 0.417, "formation_energy_eV_per_atom": -0.645, "structure_is_from": "Alexandria"}, {"formula": "TlI", "space_group": "Cmcm", "share_of_atoms": 0.333, "formation_energy_eV_per_atom": -0.724, "structure_is_from": "the Materials Project"}, {"formula": "LiI", "space_group": "Fm-3m", "share_of_atoms": 0.167, "formation_energy_eV_per_atom": -1.365, "structure_is_from": "the Materials Project"}, {"formula": "Ga", "share_of_atoms": 0.083}], "energy_above_that_mixture_meV_per_atom": 80}, "structure": {"cell": {"a": 8.098, "b": 13.799, "c": 8.292, "beta": 108.64}, "sites": [["Li", "2a", 0, 0, 0], ["Tl", "2d", 0, 0.5, 0.5], ["Tl", "4h", 0, 0.1752, 0.5], ["Ga", "4g", 0, 0.3354, 0], ["I", "4i", 0.2388, 0, 0.7651], ["I", "8j", 0.2273, 0.1573, 0.2149]], "relaxed_in": "r²SCAN+rVV10", "before_relaxation": {"source": "a calculated one from the Alexandria database", "space_group": "C2/m", "cell": {"a": 8.264, "b": 14.19, "c": 8.384, "beta": 109.07}, "sites": [["Li", "2a", 0, 0, 0], ["Tl", "2d", 0, 0.5, 0.5], ["Tl", "4h", 0, 0.1708, 0.5], ["Ga", "4g", 0, 0.3339, 0], ["I", "4i", 0.2407, 0, 0.7708], ["I", "8j", 0.2286, 0.1571, 0.2167]]}}, "notes_on_the_results": {"notes": ["Through its 6 I, Li shares edges with 6 Tl and 6 Ga, and corners with 6 Tl. Through its 6 I, each Tl shares edges with 2 Li, 6 Tl and 4 Ga, and corners with 2 Li and 4 Ga. Through its 6 I, Ga shares edges with 3 Li, 6 Tl and 3 Ga, and corners with 6 Tl.", "No moments survive from a start with parallel spins.", "The band gap is indirect, from the zone-boundary point k = (0, 1, 0) to the zone-boundary point k = (0.5, 0.5, −0.5). The least direct gap lies at the zone-boundary point k = (0, 1, 0). Here k is in the reciprocal axes of the conventional cell."], "on_the_method": {"known_error": "On compounds with a large volume per atom in our tests, it missed measured formation enthalpies by 0.06 eV per atom and volumes by 1.7% on average. Its competing phases and elements may have used any of our builds. Put on one zero, their energies agreed within 0.13 meV per atom in nine of ten, but about one magnetic run in fifty ended in another state."}}, "run_times": {"relaxation_and_ground_state": ["The learned potential PET-MAD, first guess at the structure, which DFT may not use (12 atoms): 14 s on 4 vCPUs (Intel Xeon).", "Our DFT code, r²SCAN+rVV10 single point, 2 runs (12 atoms): 14 s (16 k-points) and 36 s (3×3×3 k-mesh, spin-polarised) on 4 vCPUs (Intel Xeon).", "Our DFT code, r²SCAN+rVV10 relaxation, 2 runs (12 atoms): 16 s (100 k-points, 2 steps) and 19 s (3×3×3 k-mesh, 6 steps) on 16 vCPUs (Intel Xeon).", "Our DFT code, r²SCAN+rVV10 single point with band energies, 2 runs (12 atoms, 3×3×3 k-mesh): 12 s (bands at 41 k-points) and 16 s (bands at 82 k-points) on 16 vCPUs (Intel Xeon).", "Our DFT code, r²SCAN+rVV10+SOC single point with band energies, 2 runs (12 atoms, 16 k-points): 15 s (with a search for the band edges over many further k-points) and 22 s (bands at 8 k-points) on 16 vCPUs.", "Together these used 31 vCPU-minutes."]}}